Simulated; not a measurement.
{"formula": "BaAlPbH", "space_group": "P3m1", "property": "relaxed structure and formation energy", "method": {"name": "r²SCAN+rVV10", "program": "dft"}, "notes": ["A learned potential took the relaxation's first steps, and DFT finished it. No distortion of lower symmetry was looked for, except any that an order of spins or orbitals brings, so the crystal may be unstable against one.", "The values with spin–orbit coupling rest on a further run, with no atom moved. All the others leave it out.", "The hull is built from a list of measured and predicted phases of these elements, in the same method. Most of those were relaxed by a learned potential and then loosely by DFT, which in a few left the potential's cell as it was.", "Without spin–orbit coupling, which lowers free atoms of Tl, Pb, Bi and Po, the cohesive energy is too high.", "The formation energy leaves out zero-point energy, which matters with so much hydrogen.", "The formation energy is relative to bcc Ba, fcc Al, fcc Pb and H₂ molecules.", "Our list of phases has no other structure of this formula, so none was compared.", "Its two gaps alone don't show whether spin–orbit coupling has inverted the bands.", "Without spin–orbit coupling, the gap in r²SCAN+rVV10 of a compound of Pb, Bi or Po can be far wider than the real one, as it is in PbTe and Bi₂Te₃.", "With spin–orbit coupling a gap in r²SCAN+rVV10 is usually too narrow, unless the bands are inverted, so it needn't be nearer the real one than the gap without."], "caution": "Some of these results are doubtful; see the notes after them.", "values": {"formation_energy_eV_per_atom": -0.555, "energy_above_hull_meV_per_atom": 0, "cohesive_energy_eV_per_atom": 3.41, "band_gap_eV": 0.69, "gap_is_direct": true, "least_direct_gap_eV": 0.69, "density_g_per_cm3": 6.24, "volume_Å3_per_atom": 24.8, "magnetic_order": "none", "formation_energy_with_spin_orbit_eV_per_atom": -0.565, "band_gap_with_spin_orbit_eV": 0.32, "least_direct_gap_with_spin_orbit_eV": 0.32, "dimensions_of_bonding": 3, "is_polar": true, "nearest_neighbours_Å": {"Al–H": 1.71, "Ba–H": 2.73, "Al–Pb": 2.76}, "neighbours": {"Ba": "3 H at 2.73 Å, 3 Al at 3.51 Å and 3 Pb at 3.58 Å [3 more Pb at 3.98 Å]", "Al": "1 H at 1.71 Å, 3 Pb at 2.76 Å and 3 Ba at 3.51 Å", "Pb": "3 Al at 2.76 Å and 3 Ba at 3.58 Å [3 more Ba at 3.98 Å]", "H": "1 Al at 1.71 Å and 3 Ba at 2.73 Å"}, "lowest_mixture_of_other_formulas": [{"formula": "BaPb2", "space_group": "P-3m1", "share_of_atoms": 0.375, "formation_energy_eV_per_atom": -0.642, "structure_is_by_analogy": true}, {"formula": "Ba2AlH7", "space_group": "C2/c", "share_of_atoms": 0.357, "formation_energy_eV_per_atom": -0.552, "structure_is_from": "the Materials Project"}, {"formula": "BaAl4", "space_group": "I4/mmm", "share_of_atoms": 0.268, "formation_energy_eV_per_atom": -0.285, "structure_is_from": "the Materials Project"}], "energy_above_that_mixture_meV_per_atom": -41}, "structure": {"cell": {"a": 4.639, "c": 5.322}, "sites": [["Ba", "1a", 0, 0, 0], ["Al", "1b", "1/3", "2/3", 0.4257], ["Pb", "1c", "2/3", "1/3", 0.5536], ["H", "1b", "1/3", "2/3", 0.1036]], "relaxed_in": "r²SCAN+rVV10", "before_relaxation": {"source": "a calculated one, made by putting other elements into a structure from the Materials Project or the Crystallography Open Database and relaxing it with the learned potential PET-OMat", "space_group": "P3m1", "cell": {"a": 4.731, "c": 5.276}, "sites": [["Ba", "1a", 0, 0, 0], ["Al", "1b", "1/3", "2/3", 0.4179], ["Pb", "1c", "2/3", "1/3", 0.5542], ["H", "1b", "1/3", "2/3", 0.0904]]}}, "notes_on_the_results": {"notes": ["With a gap as narrow as this crystal's, r²SCAN+rVV10 can put the wrong valley lowest, as it does in Ge.", "Through its 3 H, Ba shares corners with 6 Ba (Ba–H–Ba 116°). That count leaves out Al and Pb.", "The relaxed crystal is itself among the listed phases, one from OQMD.", "No moments survive from a start with parallel spins.", "The band gap is direct, at A."], "on_the_method": {"known_error": "On compounds with a large volume per atom in our tests, it missed measured formation enthalpies by 0.06 eV per atom and volumes by 1.7% on average. Its competing phases and elements may have used any of our builds. Put on one zero, their energies agreed within 0.13 meV per atom in nine of ten, but about one magnetic run in fifty ended in another state."}}, "run_times": {"relaxation_and_ground_state": ["r²SCAN+rVV10 single point, 3 runs (4 atoms): from 6 s (448 k-points) to 8 s (5×5×5 k-mesh, spin-polarised) on 4 vCPUs, summing to 20 s.", "r²SCAN+rVV10 relaxation (4 atoms, 180 k-points, 5 steps): 8 s on 4 vCPUs (AMD EPYC).", "r²SCAN+rVV10 single point with band energies, 2 runs (4 atoms, 288 k-points): 8 s (bands at 3 k-points) and 12 s (bands at 132 k-points) on 4 vCPUs (AMD EPYC).", "r²SCAN+rVV10+SOC single point with band energies (4 atoms, 135 k-points, bands at 8 k-points): 8 s on 4 vCPUs (AMD EPYC).", "r²SCAN+rVV10+SOC single point with band energies (4 atoms, 135 k-points, with a search for the band edges over many further k-points): 9 s on 16 vCPUs (Intel Xeon).", "Together these used 6.1 vCPU-minutes."]}}